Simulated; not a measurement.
{"formula": "Bi4Sb3Te", "space_group": "Pm", "property": "plasma frequency and Fermi velocity", "method": {"name": "r²SCAN+rVV10", "program": "The DFT code and BoltzTraP2 26.3.1", "known_error": "In our tests on 28 metals, its plasma frequencies missed the measured ones by 13% in the median and were mostly too high, most of all in the magnets Fe and FeSn, at 1.7 and 2.6 times the measured."}, "notes": ["BoltzTraP2 interpolated the bands from 4422 irreducible k-points. The sums over the Fermi surface are at 300 K, without spin–orbit coupling. The plasma frequency is Drude's, unscreened. All electrons are taken to have one mean free path λ, which isn't calculated. Correlations that make electrons heavier are left out."], "values": {"plasma_frequency_eV": 5.08, "rms_fermi_velocity_1e5_m_per_s": 8.28, "resistivity_times_mean_free_path_1e-16_ohm_m2": 17.4, "lowest_plasma_frequency_eV": 4.28, "highest_plasma_frequency_eV": 6.05, "resistivity_times_mean_free_path_along_best_axis_1e-16_ohm_m2": 12.6, "resistivity_times_mean_free_path_along_worst_axis_1e-16_ohm_m2": 23.8}, "structure": {"cell": {"a": 7.84, "b": 4.398, "c": 7.951, "beta": 108.22}, "sites": [["Bi", "1a", 0, 0, 0], ["Bi", "1a", 0.486, 0, 0.4861], ["Bi", "1b", 0.0053, 0.5, 0.5115], ["Bi", "1b", 0.4986, 0.5, 0.0177], ["Sb", "1a", 0.2166, 0, 0.7473], ["Sb", "1a", 0.7163, 0, 0.2472], ["Sb", "1b", 0.2201, 0.5, 0.2475], ["Te", "1b", 0.7153, 0.5, 0.747]], "relaxed_in": "r²SCAN+rVV10", "starting_structure": "a calculated one from the Alexandria database"}, "ground_state": {"method": "r²SCAN+rVV10", "program": "dft", "energy_above_hull_meV_per_atom": 53, "magnetic_order": "none"}, "notes_on_the_results": {"notes": ["The plasma frequency is 6.05 eV at 4° from the normal to the ab plane, 4.74 along b and 4.28 at 4° from a, with a root mean square of 5.08. On their own k-mesh, these sums have 0.47 states per eV and atom at the Fermi level.", "The resistivity times λ is 12.6 × 10⁻¹⁶ Ω m² at 7° from the normal to the ab plane, 19.5 along b and 23.8 at 7° from a, with a harmonic mean of 17.4."]}, "run_times": {"this_property": ["r²SCAN+rVV10 single point with band energies, 11 runs (8 atoms, 168 k-points): from 19 s (bands at 88 k-points) to 4.2 min (bands at 1,474 k-points) on 16 vCPUs, summing to 12 min.", "BoltzTraP2, band interpolation and Boltzmann transport, 4 runs (8 atoms): from 7 s (6 bands, 88 irreducible k-points) to 21 s (7 bands, 1,584 irreducible k-points) on 4 vCPUs (Intel Xeon), summing to 51 s.", "BoltzTraP2, band interpolation and Boltzmann transport (8 atoms, 7 bands, 4,422 irreducible k-points): 72 s on 32 vCPUs (AMD EPYC).", "Together these used 3.9 vCPU-hours."]}}